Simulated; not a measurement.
{"formula": "C8H4ClN2OTl", "space_group": "P2_1/c", "property": "surface energy and band edges", "of": {"face": "(0 0 1)", "termination": "half a plane of H, with Cl at 0.19 Å beneath it as cut"}, "method": {"name": "r²SCAN+rVV10 on a slab, with HSE06 for the band edges that are marked so", "program": "dft", "known_error": "In our tests on ten faces, ionisation energies were on average 0.4 eV off in HSE06 and 0.8 in r²SCAN, and up to 1.1 and 1.7 too low (MgO), and seven faces' affinities 0.3 and 0.4 eV off on average, and up to 0.9 and 1.2; the surface energy is untested."}, "notes": ["Layers, chains or molecules can stay where the learned potential left them, with forces under the limit, so the outer atoms' moves are unsure.", "The cut leaves half of one plane on each side, and a face that ends in a whole plane can have very different values.", "The cut breaks no bond between nearest neighbours.", "The slab is bare and stoichiometric. A learned potential (PET-OMat) chose its cut and starting positions, from which r²SCAN+rVV10 relaxed it, with its middle held. A reconstruction may have been missed.", "The remaining notes are on the crystal's structure and ground state.", "The gap in r²SCAN+rVV10 is typically 20 to 30% too narrow, by our tests."], "structure": {"cell": {"a": 3.709, "b": 10.909, "c": 20.762, "beta": 95.99}, "sites": [["Tl", "4e", 0.2455, 0.1208, 0.4272], ["C", "4e", 0.0215, 0.2302, 0.5965], ["C", "4e", 0.12, 0.1446, 0.1175], ["C", "4e", 0.1393, 0.106, 0.182], ["C", "4e", 0.1824, 0.1265, 0.6293], ["C", "4e", 0.2045, 0.059, 0.0713], ["C", "4e", 0.243, 0.5121, 0.7003], ["C", "4e", 0.3032, 0.5599, 0.5886], ["C", "4e", 0.3262, 0.595, 0.6533], ["O", "4e", 0.2483, 0.5994, 0.9776], ["N", "4e", 0.1902, 0.7131, 0.9574], ["N", "4e", 0.3123, 0.0355, 0.6494], ["H", "4e", 0.1966, 0.0887, 0.0214], ["H", "4e", 0.2586, 0.5379, 0.7508], ["H", "4e", 0.3647, 0.6243, 0.5515], ["H", "4e", 0.4128, 0.6868, 0.6679], ["Cl", "4e", 0.0223, 0.2064, 0.2414]], "relaxed_in": "r²SCAN+rVV10", "starting_structure": "a measured one from the Crystallography Open Database", "slab": {"atoms": 136, "thickness_A": 41.3, "surface_cell": {"a": 3.71, "b": 10.91, "gamma": 90.0}}}, "values": {"surface_energy_J_per_m2": 0.13, "ionisation_energy_eV": 5.8, "electron_affinity_eV": 3.25, "ionisation_energy_hse06_eV": 6.34, "electron_affinity_hse06_eV": 2.8, "gap_at_face_eV": 2.55, "tensile_surface_stress_averaged_over_directions_N_per_m": 0.0, "outer_atoms_move_out_from_slab_middle_A": {"H": 0.04}}, "ground_state": {"method": "r²SCAN+rVV10", "program": "dft", "energy_above_hull_meV_per_atom": 450, "magnetic_order": "none"}, "notes_on_the_results": {"notes": ["The values leave out spin–orbit coupling, which takes the crystal's gap from 2.55 to 2.55 eV, and can move both band edges.", "The remaining notes are on the crystal's structure and ground state.", "Its volume ends 5% smaller than in the measured structure from which it began. The calculation leaves out thermal and zero-point expansion."]}, "run_times": {"this_property": ["The learned potential PET-OMat, first guess at the structure, which DFT may not use (68 atoms): 23 s on 4 vCPUs (Intel Xeon).", "The learned potential PET-OMat, screening and relaxations of candidate slabs, 6 runs: from 9 s (at most 128 atoms) to 15 min (at most 200 atoms, 2 faces) on 16 vCPUs, summing to 36 min.", "r²SCAN+rVV10 relaxation in a fixed cell, 8 runs (cell with vacuum): from 86 s (68 atoms, 10 k-points, 16 steps) to 18 min (204 atoms, 5 k-points, 22 steps) on 16 vCPUs, summing to 36 min.", "r²SCAN+rVV10 single point, 15 runs: from 11 s (68 atoms, 24 k-points) to 64 s (204 atoms, 6 k-points, cell with vacuum) on 16 vCPUs (AMD EPYC), summing to 7.8 min.", "r²SCAN+rVV10 single point with band energies, 6 runs: from 11 s (68 atoms, 10 k-points, bands at 1 k-point) to 2.3 min (204 atoms, 6 k-points, bands at 16 k-points, cell with vacuum) on 16 vCPUs (AMD EPYC), summing to 8.3 min.", "HSE06 single point with band energies (68 atoms, 10 k-points, bands at 3 k-points): 39 s on 32 vCPUs (AMD EPYC).", "HSE06 single point, 4 runs (cell with vacuum): from 70 s (68 atoms, 8 k-points) to 6.1 min (136 atoms, 4 k-points) on 16 vCPUs (AMD EPYC), summing to 17 min.", "Together these used 29 vCPU-hours.", "These runs were for 4 cuts of its faces together."]}}